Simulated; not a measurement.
{"film": "amorphous MgSiO₃", "guest": "Pb", "charge": "+2", "method": "Plane-wave PAW DFT in our DFT code, at Γ, in fixed periodic cells with one added atom of the guest. Many starts were proposed by a learned potential, and r²SCAN found every structure here, with a cutoff of 330 eV, coarse grids and a held total spin. Energies are single points at those structures, with a free spin and the program's search for lower electronic states, in r²SCAN, r²SCAN+rVV10 and PBEsol at 570 eV, and in HSE06 and DD-PBE0 at 510 eV. (The cutoffs are smooth, and the program's warnings quote their upper ends, 10% higher.) Another method may prefer another site, spin or path than r²SCAN's. DD-PBE0 is PBE0 with 1/ε∞ of exact exchange, here 0.4. A full shell with a wide gap was tested for a magnetic state only in r²SCAN. There is no spin–orbit coupling, and no thermal or zero-point term. A cell's highest filled and lowest empty Kohn–Sham levels are given where they lie at the guest, shifted for its images, which can put them outside the gap.", "cells": "The film is modelled by 5 periodic cells, with no surface, which were chosen from 8 for a low energy and a wide gap. They were quenched from the melt, with springs to keep hot anions from pairing: 5 by the learned potential NEP89, under 1 GPa, at a median of about 9 K/ps. The learned potential PET-MAD-S 1.6 then annealed each briefly and kept whichever of 210 or more local disturbances lowered it, and r²SCAN+rVV10 relaxed it to zero stress. This record uses 2 of them.", "check_against_measurements": "This film and charge haven't been checked. In the method's main check, which it missed, singly charged ions' barriers in SiO₂ and As₂Se₃ were about a quarter too low. Six looser comparisons were from 56% too low to 31% too high, and four disputed or doubtful measurements were missed by factors of 2 to 9.", "known_errors": "Cells' barriers scatter by a median 21% of their mean. A missed chain leaves a barrier too high, and a missed site too low. Searched twice as hard from another seed, 11 barriers under 2.8 eV moved by a mean of 7% (37% at worst). Higher ones are usually too high: 11 moved by a mean of 12% (39% at worst), mostly downwards. The RPA, at r²SCAN's structures, differed from 113 full shells' barriers by a mean of 4%, and VASP's r²SCAN from 14 barriers by 1%. In cells four times as large, 9 barriers at charge +1 moved by a mean of 1.4%, and 3 other saddles weren't found again. Real films have rarer and deeper traps, and other defects, than a few small cells do.", "film_alone": {"atoms_in_a_cell": {"Mg": 22, "O": 66, "Si": 22}, "density_g_per_cm3": 2.81, "r²SCAN_permittivity_at_Γ_as_a_median_of_three_cells": {"static": 7.14, "optical": 2.53}, "gap_at_Γ_eV": {"r²SCAN": 4.49, "r²SCAN+rVV10": 4.39, "PBEsol": 3.8, "HSE06": 5.57, "DD-PBE0": 7.84}}, "definitions": "A cell's barrier is the highest top on the lowest chain of hops found that takes the guest from its lowest site to a site at least 10 Å away, and counts from the lowest site. The search, in r²SCAN, pulled the guest from the low sites in many directions, ran elastic bands between some of them, converged the saddles that mattered, and relaxed to both sides of each. The other methods were run only at the first site and r²SCAN's one or two highest tops, so they can miss their own highest. It's that atom's own barrier, with no field and no other defect. The charge is the whole cell's, and the barrier has no correction for its images. The film's strain energy is that of its atoms as they stand, with the guest taken away, over the untouched film. Its lasting change compares the last site with the first, each emptied and relaxed. Two of the film's atoms count as bonded up to 0.33 Å over their covalent radii's sum, unless both are Si, Ge, B or P and they share two or more N, O or C neighbours. A bond is listed as broken or made only if their distance also changes by over 0.5 Å, and a metal's contacts with metals, Si or Ge aren't listed.", "this_charge's_mean_energy_over_the_stablest_at_mid-gap_eV": {"r²SCAN": 0.0, "HSE06": 0.0}, "mean_barrier_eV": {"r²SCAN": 4.01, "r²SCAN+rVV10": 4.01, "PBEsol": 3.82, "HSE06": 3.97, "DD-PBE0": 4.03}, "methods_spread_percent_of_r²SCAN's": 5, "methods_agree_on_the_cells'_order": true, "rates": {"about": "log₁₀ of the rate a second of such a move, from each method's mean barrier, with an assumed prefactor of 10¹³ a second, no field, and the film and the charge unchanged. An error of 0.2 eV is 1.5 powers of ten at 400 °C.", "100 °C": {"r²SCAN": -41.2, "r²SCAN+rVV10": -41.2, "PBEsol": -38.6, "HSE06": -40.6, "DD-PBE0": -41.4, "r²SCAN's_slowest_and_fastest_cells": [-47.9, -34.4]}, "400 °C": {"r²SCAN": -17.0, "r²SCAN+rVV10": -17.0, "PBEsol": -15.6, "HSE06": -16.7, "DD-PBE0": -17.2, "r²SCAN's_slowest_and_fastest_cells": [-20.7, -13.3]}}, "by_cell": {"cell 1": {"search": "4 paths that a learned potential proposed, 483 pulls and 15 bands met 126 sites and 36 converged saddles, in 14,860 force calls, of which the last 4,729 gained little or nothing.", "barrier_eV": {"r²SCAN": 3.51, "r²SCAN+rVV10": 3.52, "PBEsol": 3.35, "HSE06": 3.4, "DD-PBE0": 3.31}, "r²SCAN": {"lowest_site": {"film's_bonds_changed": {"broken": {"Mg–O": 1}, "made": {"Mg–O": 2}}, "neighbours_Å": "O 2.38, O 2.40, O 2.62, O 2.67, O 2.68", "guest's_Bader_charge_e": 1.43, "cell's_moment_μB": 0, "film's_strain_energy_eV": 1.8, "atoms_within_3.6_Å_of_the_guest_xyz": "O 2.21 0.87 -0.15; O 1.16 -2.08 0.23; O -1.07 -0.21 -2.38; O -1.03 0.63 2.38; O 1.36 -0.26 2.30; O 0.53 2.80 0.55; O -1.42 -2.07 1.62; Mg 0.62 -2.13 2.06; Si 2.10 2.38 0.54; Si 0.31 0.43 3.32; Mg -2.64 -0.64 2.13"}, "highest_top": {"distance_from_the_lowest_site_Å": 10.2, "film's_bonds_changed_since_then": {"broken": {"Mg–O": 4}, "made": {"Mg–O": 4}}, "neighbours_Å": "O 2.28, O 2.29, O 2.56, O 2.67", "guest's_Bader_charge_e": 1.41, "cell's_moment_μB": 0, "lowest_empty_level": {"over_the_film's_valence_edge_eV": 3.08, "share_on_the_guest": 0.52}, "film's_strain_energy_eV": 3.67, "atoms_within_3.6_Å_of_the_guest_xyz": "O -1.07 2.01 0.11; O 1.41 1.67 0.69; O -1.63 -1.77 -0.86; O 1.22 -1.46 -1.87; O -2.49 -0.59 1.31; O 2.88 -0.47 0.10; Si 0.28 2.86 0.57; O -0.89 1.20 -2.53; Si 2.28 -1.75 -0.70; O 1.40 -2.65 0.41; Si -2.94 -1.04 -0.22; Mg -0.76 -1.66 -2.66; Mg 2.49 0.66 2.03; O -3.14 0.41 -0.91; Mg -0.78 -3.43 0.08; Mg -2.56 2.03 1.44; Mg -2.13 2.34 -1.64"}, "hops": [{"top_eV": 3.01, "neighbours_at_the_top_Å": "O 2.35, O 2.52, O 2.67", "next_site_eV": 0.93, "neighbours_there_Å": "O 2.36, O 2.38, O 2.63", "guest_moves_Å": 4.8, "film's_largest_move_Å": 1.7, "lesser_sites_passed": 6}, {"top_eV": 2.26, "neighbours_at_the_top_Å": "O 2.21, O 2.56, O 2.57, O 2.60, O 2.66, O 2.69", "next_site_eV": 1.28, "neighbours_there_Å": "O 2.31, O 2.31, O 2.58, O 2.69", "guest_moves_Å": 3.2, "film's_largest_move_Å": 1.6}, {"top_eV": 1.65, "neighbours_at_the_top_Å": "O 2.31, O 2.33, O 2.64, O 2.65, O 2.66", "next_site_eV": 1.14, "neighbours_there_Å": "O 2.21, O 2.35, O 2.39", "guest_moves_Å": 1.3, "film's_largest_move_Å": 1.5, "lesser_sites_passed": 1}, {"top_eV": 3.51, "neighbours_at_the_top_Å": "O 2.28, O 2.29, O 2.56, O 2.67", "next_site_eV": 3.1, "neighbours_there_Å": "O 2.34, O 2.35, O 2.38, O 2.66, O 2.70, Mg 2.98", "guest_moves_Å": 4.1, "film's_largest_move_Å": 2.3}], "film's_bonds_changed_at_the_end": {"broken": {"Mg–O": 6}, "made": {"Mg–O": 5}}, "lasting_change_in_the_film_eV": 0.05}}, "cell 2": {"search": "4 paths that a learned potential proposed, 219 pulls and 6 bands met 98 sites and 30 converged saddles, in 8,812 force calls, of which the last 4,910 gained little or nothing.", "barrier_eV": {"r²SCAN": 4.51, "r²SCAN+rVV10": 4.5, "PBEsol": 4.3, "HSE06": 4.55, "DD-PBE0": 4.74}, "r²SCAN": {"lowest_site": {"film's_bonds_changed": {"broken": {"Mg–O": 18}, "made": {"Mg–O": 17}}, "neighbours_Å": "O 2.38, O 2.46, O 2.47, O 2.60, O 2.66", "guest's_Bader_charge_e": 1.48, "cell's_moment_μB": 0, "highest_filled_level": {"over_the_film's_valence_edge_eV": -0.72, "share_on_the_guest": 0.22}, "film's_strain_energy_eV": 1.92, "atoms_within_3.6_Å_of_the_guest_xyz": "O -1.84 -1.50 -0.09; O 1.15 -1.52 -1.56; O -1.45 1.90 0.60; O 1.08 1.94 1.35; O -1.02 0.19 -2.45; O 2.27 -0.76 1.41; O 1.27 1.99 -1.65; O -0.70 -0.15 2.80; Si -0.20 2.86 1.12; Mg 1.33 0.62 2.81; Mg -2.10 -1.54 -2.02; O 3.20 0.48 -0.79; Si 2.02 -2.67 -0.91; Mg 0.48 -0.97 -3.34; Si 3.44 -0.67 0.31"}, "highest_top": {"distance_from_the_lowest_site_Å": 6.4, "film's_bonds_changed_since_then": {"broken": {"Mg–O": 3}, "made": {"Mg–O": 2}}, "neighbours_Å": "O 2.35, O 2.37, O 2.46, O 2.63, O 2.65", "guest's_Bader_charge_e": 1.44, "cell's_moment_μB": 0, "lowest_empty_level": {"over_the_film's_valence_edge_eV": 2.85, "share_on_the_guest": 0.54}, "film's_strain_energy_eV": 3.44, "atoms_within_3.6_Å_of_the_guest_xyz": "O 1.60 0.60 1.61; O 0.85 -1.90 -1.14; O -2.20 1.04 -0.33; O -0.41 2.30 1.21; O -0.43 0.79 -2.49; Mg -0.41 -1.24 -2.50; O 2.09 1.22 -1.75; Si 2.02 -2.27 -0.07; Si 0.83 1.88 2.31; O 1.25 -2.56 1.34; Si -2.01 2.36 0.62; O 3.07 -1.06 0.27; Si 0.98 1.60 -2.79; Si 3.21 0.30 1.17"}, "hops": [{"top_eV": 4.51, "neighbours_at_the_top_Å": "O 2.35, O 2.37, O 2.46, O 2.63, O 2.65", "next_site_eV": 1.56, "neighbours_there_Å": "O 2.40, O 2.55, O 2.55, O 2.56, O 2.66", "guest_moves_Å": 8.0, "film's_largest_move_Å": 1.7, "lesser_sites_passed": 3}, {"top_eV": 2.91, "neighbours_at_the_top_Å": "O 2.29, O 2.31, O 2.60, O 2.69", "next_site_eV": 2.4, "neighbours_there_Å": "O 2.38, O 2.40, O 2.43, O 2.69", "guest_moves_Å": 2.7, "film's_largest_move_Å": 1.3}], "film's_bonds_changed_at_the_end": {"broken": {"Mg–O": 6}, "made": {"Mg–O": 4}}, "lasting_change_in_the_film_eV": -0.21}}}, "run_times": ["further relaxations at one charge, in r²SCAN at the searches' cutoff, in our DFT code, 2 runs (111 atoms): 53 to 70 s each on one H100.", "a stretch of the search for hops, in r²SCAN at the searches' cutoff, in our DFT code, 4 runs (111 atoms): 272 to 1,031 s each on one H100.", "searches for saddles and their ends with a learned potential, and not DFT, 4 runs (111 atoms): 323 to 762 s each on one shared H100.", "saddles from proposed paths, in r²SCAN at the searches' cutoff, in our DFT code, 2 runs (111 atoms): 74 to 95 s each on one H100.", "single points in r²SCAN, with the search for lower states, in our DFT code, 7 runs (110 to 111 atoms): 88 to 373 s each on 8 vCPUs (AMD EPYC 9755).", "single points in r²SCAN, then r²SCAN+rVV10, then PBEsol, with the search for lower states, in our DFT code, 4 runs (111 atoms): 86 to 98 s each on 8 vCPUs (AMD EPYC 9755).", "single points in HSE06, then DD-PBE0, with the search for lower states, in our DFT code, 4 runs (111 atoms): 16 to 33 s each on one H100.", "relaxations of the film with the guest taken out, in r²SCAN at the searches' cutoff, in our DFT code, 2 runs (110 atoms): 279 to 368 s each on 4 vCPUs (AMD EPYC 9755)."]}